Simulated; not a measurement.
{"formula": "Ce3Al", "space_group": "P6_3/mmc", "property": "relaxed structure and ground state", "method": {"name": "PBE", "program": "dft", "in_general": "The crystal is relaxed with density functional theory in a plane-wave PAW code, using PBE, a GGA functional, with spin. DFT starts from a learned potential's guess (PET-MAD or PET-OMat) where that lies near the starting structure, and from the starting structure too where the guess goes far. A few collinear magnetic orders are tried wherever a moment survives, and the relaxation keeps the starting symmetry unless such an order lowers it. All this is at 0 K, for perfectly ordered crystals, without zero-point energy, spin–orbit coupling, a Hubbard U or long-range dispersion forces."}, "notes": ["Ce's 4f electrons are in the valence. Functionals often place such levels poorly, and we haven't tested PBE on them."], "caution": "Some of these results are doubtful; see the notes after them.", "structure": {"cell": {"a": 6.702, "c": 5.337}, "sites": [["Ce", "6h", 0.8132, 0.6264, 0.25], ["Al", "2c", "1/3", "2/3", 0.25]], "relaxed_in": "PBE", "starting_structure": "a measured one from the Crystallography Open Database", "before_relaxation": {"space_group": "P6_3/mmc", "cell": {"a": 7.043, "c": 5.451}, "sites": [["Ce", "6h", 0.8238, 0.6476, 0.25], ["Al", "2c", "1/3", "2/3", 0.25]]}}, "values": {"volume_Å3_per_atom": 25.95, "density_g_per_cm3": 7.16, "formation_energy_eV_per_atom": -0.159, "band_gap_eV": 0.0, "magnetic_order": "ferromagnetic", "net_spin_moment_μB_per_formula_unit": 1.38, "largest_atomic_spin_moment_μB": 0.38}, "measured": ["Measured at an unlisted temperature: a = 7.043 Å and c = 5.451 Å (Havinga, Journal of the Less-Common Metals 41, 241, 1975; COD 1540060). The relaxed volume is 11.3% smaller. In the measured cell, the relaxed fractional coordinates put every atom within 0.13 Å of its measured place."], "notes_on_the_results": {"notes": ["Relaxed Ce₃Al: space group P6_3/mmc, 8 atoms in the primitive cell, 25.95 Å³ per atom, 7.16 g/cm³", "Neighbours: Ce has 8 Ce (2 at 2.95, 4 at 3.44 and 2 at 3.76 Å) and 4 Al (2 at 3.16 and 2 at 3.36 Å) [anticuboctahedron]. Al has 12 Ce (6 at 3.16 and 6 at 3.36 Å) [anticuboctahedron].", "DFT ends in this structure both from the starting structure and from a learned potential's guess.", "Formation energy: −0.159 eV per atom, from fcc Ce (space group Fm-3m) and fcc Al (space group Fm-3m).", "Magnetism: undecided, since the lowest states are too close to rank with confidence. One has no moments, and the results here are for another, which is ferromagnetic, with a net moment of 1.38 μB per formula unit (μ₀M = 0.155 T). The moments within atomic spheres, whose radii are about 0.4 of each atom's shortest bond and so grow with it, are Ce 0.38 μB. DFT often gives a metal weak moments that the real one lacks, so these may not be real.", "This is the lowest state found from 11 collinear starts. On the structure relaxed from parallel spins, rougher runs with fewer k-points give the states these energies in meV per Ce, by the share of Ce–Ce pairs that are opposed: parallel, 0; half at 3.44 Å (0.2 μB on Ce), +0.8; no moments, +3.0. With each relaxed and with the full k-points, the best other state lies 0.7 meV per Ce higher.", "Band gap (PBE): none, so it is a metal. The density of states at the Fermi level, averaged over about 0.1 eV, is 3.23 per eV per atom. Its spin polarisation is 28%, in favour of the majority spin."]}, "run_times": {"this_calculation": ["PBE single point, 34 runs: from 3 s (8 atoms, 189 k-points, light settings) to 5.1 min (8 atoms, 189 k-points, spin-polarised, light settings) on 4 vCPUs, summing to 32 min.", "PBE single point, 12 runs (spin-polarised): from 27 s (16 atoms, 320 k-points) to 2.6 min (16 atoms, 126 k-points, light settings) on 16 vCPUs (AMD EPYC), summing to 14 min.", "PBE relaxation, 5 runs (8 atoms): from 35 s (252 k-points, 8 steps) to 81 s (252 k-points, spin-polarised, 7 steps) on 4 vCPUs (AMD EPYC), summing to 4.6 min.", "PBE relaxation, 2 runs (8 atoms, 640 k-points, 6 steps): 23 s each on 16 vCPUs (AMD EPYC).", "PBE single point, with its SCF unconverged (8 atoms, 189 k-points, spin-polarised, light settings): 5.9 min on 4 vCPUs (AMD EPYC).", "PBE single point with band energies (8 atoms, 640 k-points, bands at 106 k-points, spin-polarised): 16 s on 16 vCPUs (AMD EPYC).", "Together these used 6.9 vCPU-hours."]}}